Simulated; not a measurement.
{"formula": "VFe3Ni4", "space_group": "I4/mmm", "property": "magnetic ground state among collinear orders", "method": {"name": "r²SCAN", "program": "dft", "known_error": "On metals of V to Ni other than oxides and halides in our tests, it told rightly whether a magnet has a net moment or is an antiferromagnet in 82 of 96, made strong magnets' net moments 14% too large on average, and gave moments to 13 of 22 that have no magnetic order. Its competing phases and elements may have used any of our builds. Put on one zero, their energies agreed within 0.13 meV per atom in nine of ten, but about one magnetic run in fifty ended in another state."}, "notes": ["The moments are spins alone, and a site's is that within a sphere whose radius is about 0.4 of its atom's shortest bond.", "A label such as Fe1 counts that element's sites, in the structure's order.", "Moments that are too large can reverse the polarisation's sign, as they do in iron.", "r²SCAN puts the magnetic metals Cr, Fe and Co too low in energy beside many of their compounds, so one that has been made can seem unstable, most of all where that element is among its competing phases.", "In our tests r²SCAN made most magnetic metals' net moments too large, a few by over half. A weak moment can be several times too large, and even a large one may not be real."], "caution": "Some of these results are doubtful; see the notes after them.", "values": {"magnetic_order": "ferrimagnetic", "kind_of_order_is_decided_in_this_method": true, "net_moment_μB_per_formula_unit": 8.95, "magnetisation_T": 1.16, "site_moments_μB": {"V": -1.28, "Fe1": 2.64, "Fe2": 3.01, "Ni": 0.58}, "spin_polarisation_at_fermi_level_percent": -30, "list_of_orders": [{"order": "the ground state's order (spins opposed in all of the Fe1–V pairs at 2.50 Å, none of the Fe2–Fe2 pairs at 2.50 Å and none of the Fe1–Fe2 pairs at 3.59 Å)", "energy_meV_per_magnetic_atom": 0}, {"order": "spins opposed in all of the Fe1–V pairs at 2.50 Å, none of the Fe2–Fe2 pairs at 2.50 Å and all of the Fe1–Fe2 pairs at 3.59 Å (1.0 μB on V)", "energy_meV_per_magnetic_atom": 60}, {"order": "spins opposed in all of the Fe1–V pairs at 2.50 Å, all of the Fe2–Fe2 pairs at 2.50 Å and all of the Fe1–Fe2 pairs at 3.59 Å", "energy_meV_per_magnetic_atom": 106}]}, "structure": {"cell": {"a": 3.533, "c": 14.459}, "sites": [["V", "2a", 0, 0, 0], ["Fe", "2b", 0, 0, 0.5], ["Fe", "4e", 0, 0, 0.2518], ["Ni", "8g", 0, 0.5, 0.1248]], "relaxed_in": "r²SCAN", "starting_structure": "a calculated one from the Alexandria database"}, "ground_state": {"method": "r²SCAN", "program": "dft", "energy_above_hull_meV_per_atom": 22}, "notes_on_the_results": {"notes": ["By their coarse meshes of k-points, the list's energies can be several meV off.", "The polarisation is averaged over about 0.1 eV, and is negative since it favours the minority spin.", "Spins are opposed in all of the Fe1–V pairs at 2.50 Å and in none of the Fe2–Fe2 pairs at 2.50 Å.", "This is the lowest state found from 14 collinear starts. The list's distances and energies, per V or Fe or Ni atom, are from rougher runs with fewer k-points, on the structure relaxed from parallel spins. Some spins of a parallel start turned over by themselves, so there is no relaxed parallel state to compare with. The list leaves out further states, from +116 up."]}}